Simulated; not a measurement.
{"formula": "Cs3TlO3", "space_group": "C2/m", "property": "relaxed structure and formation energy", "method": {"name": "r²SCAN+rVV10", "program": "dft"}, "notes": ["A learned potential took the relaxation's first steps, and DFT finished it. No distortion of lower symmetry was looked for, except any that an order of spins or orbitals brings, so the crystal may be unstable against one.", "The values with spin–orbit coupling rest on a further run, with no atom moved. All the others leave it out.", "The hull is built from a list of measured and predicted phases of these elements, in the same method. Most of those were relaxed by a learned potential and then loosely by DFT, which in a few left the potential's cell as it was.", "Without spin–orbit coupling, which lowers free atoms of Tl, Pb, Bi and Po, the cohesive energy is too high.", "A label such as Cs1 counts that element's sites, in the structure's order.", "The formation energy is relative to bcc Cs, hcp Tl and O₂ molecules.", "The relaxed crystal is itself among the listed phases, one from the Materials Project.", "The gap in r²SCAN+rVV10 is typically 20 to 30% too narrow, by our tests."], "structure": {"cell": {"a": 8.021, "b": 12.242, "c": 7.321, "beta": 101.96}, "sites": [["Cs", "4g", 0, 0.1924, 0], ["Cs", "4h", 0, 0.2578, 0.5], ["Cs", "4i", 0.3667, 0, 0.1569], ["Tl", "4i", 0.1812, 0, 0.6515], ["O", "4i", 0.096, 0, 0.3419], ["O", "8j", 0.1978, 0.3558, 0.2243]], "relaxed_in": "r²SCAN+rVV10", "before_relaxation": {"source": "a calculated one from the Materials Project", "space_group": "C2/m", "cell": {"a": 8.058, "b": 12.459, "c": 7.43, "beta": 102.02}, "sites": [["Cs", "4g", 0, 0.1962, 0], ["Cs", "4h", 0, 0.2563, 0.5], ["Cs", "4i", 0.366, 0, 0.1563], ["Tl", "4i", 0.1801, 0, 0.6518], ["O", "4i", 0.097, 0, 0.3448], ["O", "8j", 0.1974, 0.3576, 0.2264]]}}, "values": {"formation_energy_eV_per_atom": -1.276, "energy_above_hull_meV_per_atom": 10, "cohesive_energy_eV_per_atom": 3.17, "band_gap_eV": 2.09, "gap_is_direct": false, "least_direct_gap_eV": 2.15, "density_g_per_cm3": 6.15, "volume_Å3_per_atom": 25.12, "magnetic_order": "none", "formation_energy_with_spin_orbit_eV_per_atom": -1.272, "band_gap_with_spin_orbit_eV": 2.09, "least_direct_gap_with_spin_orbit_eV": 2.15, "dimensions_of_bonding": 3, "is_polar": false, "nearest_neighbours_Å": {"Tl–O": 2.13, "Cs–O": 2.79}, "neighbours": {"Cs1": "6 O (2 at 2.85, 2 at 3.25 and 2 at 3.41 Å, the nearest two 91° apart)", "Cs2": "6 O (2 at 3.06, 2 at 3.14 and 2 at 3.50 Å)", "Cs3": "5 O (1 at 2.79, 2 at 3.14 and 2 at 3.25 Å) [distorted CsO₅ square pyramid]", "Tl": "4 O (2 at 2.13 and 2 at 2.23 Å) [TlO₄, with angles of 86, 111, 112 and 117°]", "O1": "2 Tl at 2.23 Å (94° apart) and 5 Cs (1 at 2.79, 2 at 3.41 and 2 at 3.50 Å)", "O2": "1 Tl at 2.13 Å and 6 Cs at 2.85 to 3.25 Å"}, "shortest_distances_of_other_pairs_Å": {"Tl–Tl": 3.27, "Cs–Cs": 3.45, "Cs–Tl": 3.55}, "lowest_mixture_of_other_formulas": [{"formula": "Cs5TlO4", "space_group": "P2_1/c", "share_of_atoms": 0.714, "formation_energy_eV_per_atom": -1.278, "structure_is_by_analogy": true}, {"formula": "CsTlO2", "space_group": "P6_3/mmc", "share_of_atoms": 0.286, "formation_energy_eV_per_atom": -1.145, "structure_is_from": "the Materials Project"}], "energy_above_that_mixture_meV_per_atom": -36}, "notes_on_the_results": {"notes": ["Through its 4 O, Tl shares an edge with 1 Tl. That count leaves out Cs.", "The crystal lies 10 meV per atom above another structure of this formula, one from the Materials Project in space group P2_1/c. That structure has a formation energy of −1.287 eV per atom and 25.2 Å³ per atom, and is listed with 28 atoms in its primitive cell. On its own mesh of k-points, that structure's gap is 2.2 eV in r²SCAN+rVV10.", "No moments survive from a start with parallel spins.", "The band gap is indirect, from the zone-boundary point k = (0, 1, 0.5) to Γ. The least direct gap lies at Γ. Here k is in the reciprocal axes of the conventional cell."], "on_the_method": {"known_error": "On compounds with a large volume per atom in our tests, it missed measured formation enthalpies by 0.06 eV per atom and volumes by 1.7% on average. Its competing phases and elements may have used any of our builds. Put on one zero, their energies agreed within 0.13 meV per atom in nine of ten, but about one magnetic run in fifty ended in another state."}}, "run_times": {"relaxation_and_ground_state": ["The learned potential PET-MAD, first guess at the structure, which DFT may not use (14 atoms): 7 s on 4 vCPUs (AMD EPYC).", "r²SCAN+rVV10 single point, 2 runs (14 atoms): 11 s (16 k-points) and 33 s (3×3×3 k-mesh, spin-polarised) on 4 vCPUs (Intel Xeon).", "r²SCAN+rVV10 single point (14 atoms, 5×5×5 k-mesh): 11 s on 16 vCPUs (Intel Xeon).", "r²SCAN+rVV10 relaxation (14 atoms, 3×3×3 k-mesh, 6 steps): 12 s on 16 vCPUs (Intel Xeon).", "r²SCAN+rVV10 single point with band energies (14 atoms, 30 k-points, bands at 77 k-points): 11 s on 16 vCPUs (Intel Xeon).", "r²SCAN+rVV10 single point with band energies (14 atoms, 30 k-points, bands at 10 k-points): 22 s on 4 vCPUs (Intel Xeon).", "r²SCAN+rVV10+SOC single point with band energies (14 atoms, 16 k-points, bands at 11 k-points): 20 s on 16 vCPUs (Intel Xeon).", "Together these used 19 vCPU-minutes."]}}